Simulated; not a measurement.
{"formula": "NaLi2GaSb2", "space_group": "Pmc2_1", "property": "effective masses", "method": {"name": "r²SCAN without spin–orbit coupling or phonons, as the bare bands' conductivity masses, averaged over each edge's carriers at 300 K", "program": "The DFT code and BoltzTraP2 26.3.1"}, "notes": ["A carrier's mass is the harmonic mean over directions.", "The distance to the next band is the least at one k-point, among the states within 0.1 eV of the edge.", "Spin–orbit coupling on its heavy atoms can change the masses markedly.", "The remaining notes are on the crystal's structure and ground state.", "With spin–orbit coupling a gap in r²SCAN is usually too narrow, so it needn't be nearer the real one than the gap without."], "caution": "Some of these results are doubtful; see the notes after them.", "values": {"electron_mass_mₑ": 0.46, "electron_masses_by_direction_mₑ": {"along a": 0.31, "along b": 0.35, "along c": 2.3}, "electron_density_of_states_mass_mₑ": 0.8, "effective_density_of_conduction_states_at_300_K_per_cm3": 1.8e+19, "conduction_bottom_at": "Γ", "distance_to_the_next_conduction_band_eV": 0.0, "hole_mass_mₑ": 0.42, "hole_masses_by_direction_mₑ": {"along a": 0.16, "along c": 2.3, "along b": 2.4}, "hole_density_of_states_mass_mₑ": 1.2, "effective_density_of_valence_states_at_300_K_per_cm3": 3.4e+19, "valence_top_at": "Γ", "distance_to_the_next_valence_band_eV": 0.06}, "structure": {"cell": {"a": 4.417, "b": 8.173, "c": 7.579}, "sites": [["Na", "2a", 0, 0.0707, 0], ["Li", "2a", 0, 0.3164, 0.369], ["Li", "2b", 0.5, 0.4169, 0.0508], ["Ga", "2b", 0.5, 0.1767, 0.6507], ["Sb", "2a", 0, 0.3595, 0.741], ["Sb", "2b", 0.5, 0.1344, 0.2877]], "relaxed_in": "r²SCAN", "starting_structure": "a calculated one from the Alexandria database"}, "ground_state": {"method": "r²SCAN", "program": "dft", "energy_above_hull_meV_per_atom": 52, "magnetic_order": "none"}, "notes_on_the_results": {"notes": ["Spin–orbit coupling may invert these bands, which would make these masses false.", "The remaining notes are on the crystal's structure and ground state.", "In r²SCAN, a gap as narrow as this crystal's is often half the real one, or less."], "on_the_method": {"known_error": "Spin–orbit coupling takes much of this crystal's gap, so these masses can be far off, which our tests don't cover."}}, "run_times": {"this_property": ["r²SCAN single point with band energies, 2 runs (12 atoms, 90 k-points): 27 s (bands at 48 k-points) and 29 s (bands at 1 k-point) on 4 vCPUs (Intel Xeon).", "r²SCAN single point with band energies, 5 runs (12 atoms, 90 k-points): from 21 s (bands at 187 k-points) to 37 s (bands at 320 k-points) on 16 vCPUs (Intel Xeon), summing to 2.4 min.", "BoltzTraP2, band interpolation and Boltzmann transport (12 atoms, 6 bands, 707 irreducible k-points): 17 s on 4 vCPUs (Intel Xeon).", "Together these used 44 vCPU-minutes."]}}